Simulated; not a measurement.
{"formula": "Ca2RhCuGa", "space_group": "Imm2", "property": "optical response and colour of a metal", "method": {"name": "r²SCAN", "program": "dft", "known_error": "In our tests on 21 metals, its reflectance near 633 nm missed the measured one by 4 percentage points in the median, but by 19 to 28 in copper, TiN and AuAl₂, and in an earlier test by 38 in VN."}, "notes": ["The spectrum is that of independent particles, without local fields or spin–orbit coupling. The free electrons' damping isn't calculated, but taken as 0.1 eV. The transitions between bands are smeared by 0.1 eV, and their lifetimes, which would smooth peaks and dips, are left out.", "A reflectance is a flat surface's at normal incidence, and the colour is that of its mirror reflection in daylight. They and ε are means over polarisations. The film is free-standing and has that mean ε, and the sunlight is AM1.5G. The sphere is far smaller than the wavelength, and a value for a range is a mean over photon energy.", "r²SCAN puts the filled d bands of Cu too high, so any transitions from them begin too low, in a true metal by some tenths of an eV.", "The lowest plasmon is taken as the first energy at which ε₁ rises through zero with an ε₂ under 2, or under 5 if that zero is sharp. The strongest peak of energy loss can lie far higher. Over 8 eV ε₁ often grazes zero, so the plasmon can be many eV wide, and another zero could have counted. Its energy hasn't been tested against measurement."], "values": {"unscreened_plasma_energy_of_free_electrons_eV": 4.43, "least_unscreened_plasma_energy_over_polarisations_eV": 2.78, "polarisation_of_plasmon_and_onset": "along a", "lowest_plasmon_eV": 11.57, "interband_onset_eV": null, "reflectance_percent": {"450 nm": 50, "550 nm": 54, "633 nm": 52, "650 nm": 53}, "permittivity_at_633_nm": {"ε1": -1.2, "ε2": 11}, "interband_ε2": {"0.5 eV": 75, "0.75 eV": 43, "1 eV": 22, "1.25 eV": 15, "1.5 eV": 9.4, "2 eV": 11, "3 eV": 8.0, "5 eV": 4.2}, "plasmonic_quality_−ε1/ε2_at_633_nm": 0.11, "colour_CIELAB": {"L*": 78, "a*": -2, "b*": 3, "C*": 4}, "sunlight_absorbed_by_an_opaque_piece_percent": 39, "daylight_through_a_10_nm_film_percent": 35, "width_of_hyperbolic_range_eV": 0.0, "absorption_of_a_small_sphere_in_water_um2_per_um3": {"400 to 700 nm": 23, "700 to 1350 nm": 7.3}, "mean_interband_ε2_from_800_to_2500_nm": 29}, "structure": {"cell": {"a": 4.177, "b": 9.024, "c": 5.445}, "sites": [["Ca", "4d", 0, 0.305, 0], ["Rh", "2a", 0, 0, 0.253], ["Cu", "2a", 0, 0, 0.7477], ["Ga", "2b", 0, 0.5, 0.5088]], "relaxed_in": "r²SCAN", "starting_structure": "a calculated one from the Open Quantum Materials Database"}, "ground_state": {"method": "r²SCAN", "program": "dft", "energy_above_hull_meV_per_atom": 7, "magnetic_order": "none"}, "notes_on_the_results": {"notes": ["The free electrons' plasma energy is 4.43 eV (6.3 along a, 2.8 along b and 3.4 along c). The plasmon is given for light polarised along a, where the crystal conducts best. That polarisation's ε₁ first rises through zero at 6.59 eV, but with an ε₂ of 3.1 that is too damped to count as a plasmon. With such a loss a zero counts only if its width is under a fifth of its energy, and this one's width is more than that energy. The lowest zero that is sharp, or has little loss, is the plasmon at 11.57 eV.", "Up to 8 eV, the mean ε₂ of the transitions between bands has a local peak of 13 at 2.2 eV. For light polarised along a, the ε₂ of the transitions between bands is already over 1 at 0.3 eV, the lowest energy that is looked at, so no onset is given. A clear window, in which it stays under 1 just above the plasmon, is looked for only where the plasmon lies under 5 eV.", "At 633 nm, by axis, ε is −11 + 7.6i along a, 5.6 + 10i along b and 1.4 + 15i along c. Depending on the polarisation, it reflects 73% along a, 36% along b and 48% along c, a contrast of 36 points by the unrounded values.", "The absorption of a small sphere of it in water has no strong, clear peak between 0.5 and 5 eV, but rises to 89 μm² per μm³ by 5 eV. The sphere's plasmon needs ε₁ near −3.5 and a small ε₂.", "From 1.49 eV to 4.15 eV, ε₁ is negative for one polarisation and positive for another, and that is the widest of several such stretches. But to count as hyperbolic it has to be larger in size than ε₂ in both, and no such range is 0.05 eV wide. Within that stretch it comes nearest at 1.80 eV, where ε is −13 + 7.2i along a, 5.0 + 8.4i along b and −0.40 + 15i along c."]}, "run_times": {"this_property": ["r²SCAN single point with independent-particle optics (5 atoms, 648 k-points, 45 empty bands, k·p interpolation between the k-points): 30 min on 4 vCPUs (AMD EPYC)."]}}